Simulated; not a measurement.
{"formula": "TiSnO4", "space_group": "Cmmm", "property": "elastic stiffness", "method": {"name": "r²SCAN, from the stresses under strains of about 1% with the atoms relaxed, at 0 K", "program": "dft", "known_error": "In our tests of r²SCAN on semiconductors and insulators without moments, the bulk modulus was typically 6% from the measured one (167 crystals), and the shear modulus 4%, mostly too high (57)."}, "notes": ["The constants are the independent ones, in Voigt's notation, with x along a and y in the plane of a and b.", "The first three moduli are a polycrystal's, as Hill's means of Reuss's and Voigt's bounds, and they give the sound speeds and the Debye temperature. The hydrostatic bulk modulus is a single crystal's, in the limit of zero pressure. The minimum conductivity is Cahill's estimate of what vibrations alone would carry in the same solid fully disordered, at high temperature, and isn't the crystal's.", "An elastically stable crystal can still have unstable vibrations.", "The values leave out spin–orbit coupling.", "The remaining notes are on the crystal's structure and ground state.", "The gap in r²SCAN is typically 20 to 30% too narrow, by our tests."], "values": {"bulk_modulus_GPa": 221, "shear_modulus_GPa": 109, "young_modulus_GPa": 280, "poisson_ratio": 0.29, "elastically_stable": true, "elastic_constants_GPa": {"C11": 470, "C12": 12.0, "C13": 167, "C22": 439, "C23": 141, "C33": 472, "C44": 95.6, "C55": 132, "C66": 42.8}, "density_g_per_cm3": 5.67, "hydrostatic_bulk_modulus_GPa": 217, "bulk_modulus_bounds_GPa": [217, 225], "shear_modulus_bounds_GPa": [93.0, 125], "universal_anisotropy_index": 1.7, "bulk_over_shear_modulus": 2.03, "young_moduli_along_x_y_z_GPa": [407, 393, 369], "linear_compressibilities_along_x_y_z_per_TPa": [1.75, 1.93, 0.92], "longitudinal_sound_speed_km_per_s": 8.03, "transverse_sound_speed_km_per_s": 4.38, "mean_sound_speed_km_per_s": 4.89, "debye_temperature_K": 649, "minimum_lattice_thermal_conductivity_W_per_m_K": 1.9}, "structure": {"cell": {"a": 6.619, "b": 6.643, "c": 3.071}, "sites": [["Ti", "2a", 0, 0, 0], ["Sn", "2c", 0.5, 0, 0.5], ["O", "4g", 0.2969, 0, 0], ["O", "4j", 0, 0.1871, 0.5]], "relaxed_in": "r²SCAN", "starting_structure": "a calculated one from the Materials Project"}, "ground_state": {"method": "r²SCAN", "program": "dft", "energy_above_hull_meV_per_atom": 25, "magnetic_order": "none"}, "run_times": {"this_property": ["r²SCAN relaxation in a fixed cell for the elastic constants, 7 runs (6 atoms, 252 k-points): from 6 s (1 step) to 16 s (4 steps) on 4 vCPUs, summing to 65 s."]}}